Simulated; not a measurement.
{"formula": "Na6RhF12", "space_group": "P-1", "property": "magnetic ground state among collinear orders", "method": {"name": "r²SCAN", "program": "dft", "known_error": "On insulators without a U in our tests, it told rightly whether a magnet has a net moment or is an antiferromagnet in 124 of 135, missed measured ordered moments by 0.4 μB on average, and gave an order to 9 of 22 that really have none. Its competing phases and elements may have used any of our builds. Put on one zero, their energies agreed within 0.13 meV per atom in nine of ten, but about one magnetic run in fifty ended in another state."}, "notes": ["The moments are spins alone, and a site's is that within a sphere whose radius is about 0.4 of its atom's shortest bond. That holds only a third to three quarters of a 4d or 5d ion's spin.", "A label such as F5 counts that element's sites, in the structure's order."], "caution": "Some of these results are doubtful; see the notes after them.", "values": {"magnetic_order": "ferromagnetic", "kind_of_order_is_decided_in_this_method": false, "net_moment_μB_per_formula_unit": 3.0, "magnetisation_T": 0.13, "site_moments_μB": {"Rh": 0.89, "F5": 0.08, "F6": 0.09, "F3": 0.45, "F1": 0.06, "F2": 0.05, "F4": 0.17}, "list_of_orders": [{"order": "parallel spins (a net 3.0 μB per formula unit)", "energy_meV_per_magnetic_atom": 0}, {"order": "parallel spins, with other directions of the spins on F (a net 2.5 μB per formula unit)", "energy_meV_per_magnetic_atom": 1.6}, {"order": "spins opposed in none of the Rh–Rh pairs at 6.25 Å, half at 6.48 Å and none at 6.78 Å", "energy_meV_per_magnetic_atom": 1.9}, {"order": "parallel spins, with other directions of the spins on F (a net 2.0 μB per formula unit)", "energy_meV_per_magnetic_atom": 3.1}, {"order": "spins opposed in all of the Rh–Rh pairs at 6.25 Å, all at 6.48 Å and all at 6.78 Å", "energy_meV_per_magnetic_atom": 5.6}]}, "structure": {"cell": {"a": 6.249, "b": 6.482, "c": 6.783, "alpha": 97.74, "beta": 104.57, "gamma": 93.64}, "sites": [["Na", "2i", 0.1912, 0.6113, 0.3256], ["Na", "2i", 0.3237, 0.135, 0.5792], ["Na", "2i", 0.3848, 0.6644, 0.8518], ["Rh", "1a", 0, 0, 0], ["F", "2i", 0.002, 0.7081, 0.9221], ["F", "2i", 0.0627, 0.9554, 0.2799], ["F", "2i", 0.1306, 0.4337, 0.5818], ["F", "2i", 0.2977, 0.0349, 0.012], ["F", "2i", 0.4225, 0.818, 0.5954], ["F", "2i", 0.4604, 0.6312, 0.1782]], "relaxed_in": "r²SCAN", "starting_structure": "a calculated one from the Alexandria database"}, "ground_state": {"method": "r²SCAN", "program": "dft", "energy_above_hull_meV_per_atom": 47}, "notes_on_the_results": {"notes": ["By their coarse meshes of k-points, the list's energies can be several meV off.", "The crystal's relaxation began in space group R-3 with 19 atoms in the primitive cell, and didn't keep that symmetry.", "The magnetic order is undecided, since the lowest states are too close to rank with confidence. The values are for one of them.", "This is the lowest state found from 26 collinear starts. The list's distances and energies, per Rh, are from rougher runs with fewer k-points, on one structure close to the final one. In the list, each spin on F was started as it lies to its nearest metal spin in this state, unless it has other directions. The list leaves out further states, from +3.5 up.", "Parallel spins gain 260 meV per Rh on leaving the crystal's symmetry, under which the electrons share a degenerate level's orbitals equally. That comes from filling some of those orbitals rather than others, together with the distortion, and mostly from the filling if the atoms hardly move.", "Without a U, the gap in r²SCAN of a compound with moments on an open d shell can be several times too narrow.", "The ground state leaves out spin–orbit coupling, which is strong on Rh, and can change or remove the moments, and with them the order and any gap."]}}